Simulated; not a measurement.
{"formula": "Ba3CuSb2O9", "space_group": "Cmc2_1", "property": "magnetic ground state among collinear orders", "method": {"name": "r²SCAN", "program": "dft", "known_error": "On insulators without a U in our tests, it told rightly whether a magnet has a net moment or is an antiferromagnet in 124 of 135, missed measured ordered moments by 0.4 μB on average, and gave an order to 9 of 22 that really have none. Its competing phases and elements may have used any of our builds. Put on one zero, their energies agreed within 0.13 meV per atom in nine of ten, but about one magnetic run in fifty ended in another state."}, "notes": ["The moments are spins alone, and a site's is that within a sphere whose radius is about 0.4 of its atom's shortest bond.", "A label such as O6 counts that element's sites, in the structure's order.", "The values with spin–orbit coupling rest on a further run, with no atom moved and the spins started along c. All the others leave it out."], "caution": "Some of these results are doubtful; see the notes after them.", "values": {"magnetic_order": "antiferromagnetic", "kind_of_order_is_decided_in_this_method": true, "net_moment_μB_per_formula_unit": 0.0, "site_moments_μB": {"Cu": [0.65, -0.65], "O6": [0.03, -0.03], "O4": [0.1, -0.1]}, "with_spin_orbit": {"sizes_of_spin_moments_μB": {"Cu": 0.65}}, "without_it_on_the_same_k_points": {"sizes_of_spin_moments_μB": {"Cu": 0.65}}, "list_of_orders_from_another_structure_or_filling": [{"order": "the ground state's order (spins opposed in all of the Cu–Cu pairs at 5.78 Å, half at 5.83 Å and half at 7.92 Å)", "energy_meV_per_magnetic_atom": -4.7}, {"order": "parallel spins", "energy_meV_per_magnetic_atom": 0}, {"order": "spins opposed in none of the Cu–Cu pairs at 5.78 Å, none at 5.83 Å and half at 7.92 Å", "energy_meV_per_magnetic_atom": 0.1}, {"order": "spins opposed in none of the Cu–Cu pairs at 5.78 Å, none at 5.83 Å and all at 7.92 Å", "energy_meV_per_magnetic_atom": 0.2}]}, "structure": {"cell": {"a": 5.776, "b": 10.133, "c": 14.414}, "sites": [["Ba", "4a", 0, 0.0069, 0], ["Ba", "4a", 0, 0.321, 0.332], ["Ba", "4a", 0, 0.3397, 0.6371], ["Cu", "4a", 0, 0.3271, 0.0968], ["Sb", "4a", 0, 0.014, 0.7443], ["Sb", "4a", 0, 0.3494, 0.9078], ["O", "4a", 0, 0.1379, 0.1638], ["O", "4a", 0, 0.1698, 0.8365], ["O", "4a", 0, 0.4858, 0.4768], ["O", "8b", 0.2276, 0.2743, 0.9953], ["O", "8b", 0.2464, 0.0803, 0.3248], ["O", "8b", 0.2467, 0.0996, 0.6737]], "relaxed_in": "r²SCAN", "starting_structure": "a calculated one from the Materials Project"}, "ground_state": {"method": "r²SCAN", "program": "dft", "energy_above_hull_meV_per_atom": 0}, "notes_on_the_results": {"notes": ["By their coarse meshes of k-points, the list's energies can be several meV off.", "The runs in the list of orders had another structure, spin state or filling of the orbitals than the ground state, so their energies don't measure the coupling of its spins.", "The crystal's relaxation began in space group P6_3mc with 30 atoms in the primitive cell, and didn't keep that symmetry.", "Spins are opposed in all of the Cu–Cu pairs at 5.78 Å and in half at 5.83 Å. The spins form (1 −1 0) layers 1.7 to 3.3 Å apart, two up and two down. In the usual hexagonal axes of the undistorted crystal, they are (100) layers.", "This is the lowest state found from 15 collinear starts. The list's distances and energies, per Cu, are from rougher runs with fewer k-points, on one structure close to the final one. With the two compared states relaxed and with the full k-points, this state lies 4.7 meV per Cu below parallel spins. The list leaves out further states, from +6.2 up.", "The starting structure's symmetry leaves electrons in a partly filled degenerate level, so strains that split it were tried too, and led to this state.", "Parallel spins gain 170 meV per Cu on leaving the crystal's symmetry, under which the electrons share a degenerate level's orbitals equally. That comes from filling some of those orbitals rather than others, together with the distortion, and mostly from the filling if the atoms hardly move. The comparison of the orders allows for it.", "Without a U, the gap in r²SCAN of a compound with moments on an open d shell can be several times too narrow."]}}